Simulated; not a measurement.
{"title": "Selective deposition: Ru(tmm)(CO)₃ [tricarbonyl(trimethylenemethane)ruthenium] on a layer of the inhibitor SiMe₃(NMe₂) [(dimethylamino)trimethylsilane] on W(110), with half a layer of O in threefold hollows (2×1)", "layer": {"each_molecule_binds_by": "SiMe₃(NMe₂) → SiC₃H₉* + C₂H₆N*", "molecules_in_the_full_cell": 2, "molecules_per_nm2": 1.2, "note": "The layer is taken as given here, whether or not it would form and last at a process's temperature."}, "notation": "A star marks what is bound to the surface, and an inhibitor's group is written as its formula in square brackets.", "series": [{"series": "Selective deposition: Ru(tmm)(CO)₃ [tricarbonyl(trimethylenemethane)ruthenium] on a layer of SiMe₃(NMe₂) [(dimethylamino)trimethylsilane] on each surface", "what_changes": "the surface"}, {"series": "Selective deposition: each precursor on a layer of SiMe₃(NMe₂) [(dimethylamino)trimethylsilane] on W(110), with half a layer of O in threefold hollows (2×1)", "what_changes": "the precursor"}, {"series": "Selective deposition: Ru(tmm)(CO)₃ [tricarbonyl(trimethylenemethane)ruthenium] on a layer of each inhibitor on W(110), with half a layer of O in threefold hollows (2×1)", "what_changes": "the inhibitor"}], "method": {"slab": "The slab was cut from the bulk crystal, with 4 atomic layers. The lowest 2 are held at the bulk's places. Its pattern was then repeated in a wider cell. Learned potentials proposed the layer's packing. For this record DFT relaxed all but the 48 held atoms of the slab's 152 (W₉₆Si₂C₁₀H₃₀N₂O₁₂), in a periodic cell of 13.78 by 12.94 Å at 108° (1.70 nm²) that is 27.5 Å high. Those atoms and that height are the full layer's.", "dft": "Plane-wave PAW DFT, with a cutoff of 540 eV (around which the plane waves fade out), a 2×2 mesh of k-points shifted from Γ by 0.5 and 0.5 of a step, Gaussian smearing of 0.2 eV and a dipole correction. Each gas is one molecule in a box, at the same cutoff. Structures were converged on r²SCAN+rVV10's own forces, to 0.05 eV/Å, or at worst 0.1, unless a doubt says otherwise, by our optimiser, in which a learned potential only chooses the next point. Each energy is then a single point with a search for lower electronic states, magnetic ones included. The values in optB88-vdW and rev-vdW-DF2 are such single points on r²SCAN+rVV10's structures, and not those methods' own minima or saddles.", "search": "The structures were proposed by the potential PET-MAD (PET-MAD-S 1.6, learned from r²SCAN without spin), with D3(BJ) added. For binding, the whole precursor was dropped on the layer from up to 32 starts, and the lowest were briefly annealed with the layer. A reaction's own start counts as bound too, unless the potential's way in to it has a hump that would hinder it. A lower start behind such a hump is noted, or listed as a reaction if it binds by over 1.8 eV. Each search's energies count from the lowest, in DFT, of a few forms of the layer alone, among them any lower one that it had itself made. These reactions were searched, unless a note says otherwise: the sort that is fastest on the clean face and up to two others, at the roomiest places that the layer leaves, and the likeliest of a few sorts of attack on the inhibitor. For each, the precursor was lowered into the layer from up to 32 starts, held with its bonds half made, and annealed. The lowest structures were climbed to saddles, or scanned along those bonds. Where the top was low, the precursor was also drawn back out by stages, to look for a higher point on its way in. DFT then converged the best path's top and its products, but didn't follow the path between them. A saddle has a negative curvature in DFT along the reacting bonds, and may have soft unstable motions besides. Where none was reached, the top is a structure that springs held, without the springs' energy, which can lie above or below the true saddle. Where the way in has a top too, the values are for the one whose free energy at 500 K is estimated to be higher, and each rate takes whichever is higher by its own method and temperature. A second learned potential also annealed some of the best structures, and its structure is used where DFT found that clearly lower. A lower pose or path, or another reaction altogether, may exist.", "states": "All of these are r²SCAN+rVV10's, unless a key names another method. An atom's number is its place in the cell, and a bonded neighbour is any atom within about 1.3 times the sum of the covalent radii, which at a saddle can be a mere contact. Energies count from the surface before the step, with any arriving gas far away. The dipole is the whole cell's, and is positive where its positive end is on top. The room above a site is the mean distance to the inhibitors' nearest heavy atom from points 1.5, 3 and 4.5 Å above it, each counted up to 6 Å. Positions are those of the precursor and the atoms that hold it, with the vacuum along +z.", "rates": "Rates are by transition-state theory, from each named method's energies on r²SCAN+rVV10's structures, with a value for each temperature. The spread is the range of the methods' logarithms. rev-vdW-DF2 and optB88-vdW are close kin, so their agreement shows little. Gases are ideal, with their translation, rigid rotation, symmetry number and spin. Estimated vibrations come from a rule of ours, which turns a gas's rigid motions into soft vibrations and is fitted to calculated ones, so their prefactors are only typical ones. On 919 calculated states, most of them outside that fit, it misses the free energy's thermal part by 12% on average (about 13-fold in a rate at 280 °C), and by far more with bulky ligands, so it's shifted to match a like calculated state where there is one. For a bulky precursor that is bonded or reacting on an insulator's layer, that shift instead comes from fits of ours to how tightly its structure is held, made on about 4,000 calculated states. With each face left out in turn, they miss those states' thermal part by 5% on average (about threefold in a rate at 250 °C). They're less sure in the most crowded states, and at a top that is no saddle. On a conductor's layer the same fits are used, and are less sure, since they were made on insulators. They're corrected there by half of their mean miss on the clean face, for that precursor or else for others. Every site is taken to cover 0.2 nm², to match the calculated one, to ignore its neighbours and to trap each molecule that strikes it while it's empty. Desorption follows from that by detailed balance. “At once” marks a constant over kT/h, about 10¹³ s⁻¹, where this theory fails and no spread is given. A reaction's rate is how fast an unreacted site is converted for good, if that were its only reaction. A product can fall back until its by-product leaves, or until a further step uses it up, which is assumed to take a second. Only the time that a site spends unreacted is counted, so a rate can exceed that step's. The rate includes the wait for a molecule, so it can't exceed the collisions, and methods that all reach that limit may still differ on the barrier. Tunnelling, other conformers and a weakly bound molecule's free gliding are left out, so the spread isn't the whole error. These are single steps on an ideal face, and not rates of growth. An unbonded top on the way in has a loose molecule's estimate, plus 0.14 eV at 500 K, which is the mean excess of six such tops' own vibrations on oxides."}, "known_errors": ["This method's transition states missed our check against measurements: r²SCAN+rVV10 put 18 of 19, mostly of small molecules on silicon and metals, lower against the gas than experiments do, and was off by 0.38 eV on average (76% of their mean size, or 3.7 decades in a rate at 250 °C), and rev-vdW-DF2 by 0.30 eV (59%). A second check judged r²SCAN+rVV10's mean errors by pass marks that we fixed beforehand. Its measurements are mostly of small molecules, and its desorptions mostly of weakly bound ones, near 200 K. The 55 free-energy barriers to desorption from metals were 22% off, mostly too high, which passes, but is no better than guessing one value for all (rev-vdW-DF2 was 30% off, mostly too low, and misses). Without Au and Ag r²SCAN+rVV10's error is 32%, which would miss. The 31 on bare oxides and graphite were 18% off, which passes (rev-vdW-DF2 was 29% off, and misses). The 20 prefactors of desorption were 1.5 decades off, mostly too high, which only just passes, but is no better than guessing one value for all. The 16 free-energy barriers to a first reaction on metals were 26% off, mostly too low, which misses (rev-vdW-DF2 was 26% off, mostly too low, and misses). The 14 free-energy barriers to a layer's decomposition on metals were 51% off, mostly too high, which misses, and is no better than guessing one value for all (rev-vdW-DF2 was 50% off, and misses). The worst was four times too high, in a perfect layer that left its fragments no free site, and 3 more layers gave no value. The 10 chances that a precursor reacts at a collision were 4.2 decades off, too high in 8, which misses, and is no better than guessing one value for all (rev-vdW-DF2 was 4.0 decades off, too high in 8, and misses). About half of those references are our estimates from the dose that saturates a face, whereas the calculation is for its best site. The 12 chances that H₂ or CH₄ reacts at a collision with a metal were 1.6 decades off, too high in 12, which passes (rev-vdW-DF2 was 1.0 decades off, too high in 10, and passes). The 43 full layers' densities were 27% off, which misses. On metals the outcome was right for 42 of 43 molecules that react on heating, and 18 of 27 that leave whole, which misses. Another 5 of its slowest cases hadn't ended. No rate was checked for a precursor of Mo, Ru or Hf, on a native oxide, or for any precursor on a layer.", "The layer is one packing in a small periodic cell, on an ideal slab, and a missing molecule repeats in every cell. A real layer has a range of gaps, and boundaries and dirt, and can spread aside to make room. A co-reactant can also change it, as by hydrolysing a silane's remaining ligands. So these numbers don't say whether a real film grows. No barrier in a layer has been checked against a measurement.", "Forty cases on layers were searched again, from another seed and with twice the effort. In r²SCAN+rVV10, 76 bound states moved by 0.06 eV on average (5% of the binding), and three were lower by 0.2 to 0.9 eV. 126 reactions' tops moved by 0.15 eV (13% of their mean distance from the gas's level): 12 were lower by 0.2 to 1.3 eV, and 14 higher by 0.2 to 1.0. So the fastest rate at 250 °C moved over a hundredfold on 17 of 75 faces. Both searches share their potentials and their rules for sites, and can miss the same path.", "Outside the rates, energies are electronic ones, extrapolated to no smearing, with no zero-point, thermal or entropy terms and no spin–orbit coupling. They hold for this slab and coverage, and the slab's size wasn't varied for this case.", "These are calculated steps on ideal slabs, and no forecast of whether or where a film grows, even where the methods agree. A rule that we built on such steps called 22 of 50 published cases of selective deposition rightly (44%), where always saying “no selectivity” gets 25."], "on_the_full_layer": {"the_layer_alone": {"room_above_the_roomiest_site_Å": 4.0, "work_function_eV": 3.63, "dipole_e_Å": 1.38}, "binding": {"doubts": ["Some of these results are doubtful; see the notes after them."], "value": {"quantity": "adsorption energy of the whole precursor, which is negative where it binds", "eV": {"r²SCAN+rVV10": -0.89, "optB88-vdW": -0.44, "rev-vdW-DF2": -0.45}, "agreement": "The slab's 3 methods with dispersion agree on the sign, and span 0.45 eV, or 51% of r²SCAN+rVV10's value."}, "held_by": "bonding of its C to the face's W, bonding of its O to the face's W and bonding of its Ru to the face's W", "shortest_distances_Å": {"its O to the face's W": 2.21, "its C to the face's W": 2.07}, "height_of_its_Ru_above_the_undisturbed_layer's_highest_heavy_atom_Å": -1.0, "bader_charge_of_the_bound_molecule_e": -1.81, "notes_on_the_results": {"doubts": ["The search moved inhibitors by up to 2.7 Å across the face, and the energies include that. No barrier to those moves was calculated, so the layer may block more than this shows."]}}, "reactions": [{"sort": "scission of its Ru–CO bond", "equation": "Ru(tmm)(CO)₃ → Ru(tmm)(CO)₂* + CO*", "outcome": "Its products didn't keep their bonds as DFT relaxed them."}], "not_searched": ["No attack on the inhibitor was searched, since none of the usual sorts suits it and this precursor.", "The clean face's reaction Ru(tmm)(CO)₃ → Ru(CO)₃* + tmm* wasn't searched here.", "The clean face's reaction Ru(tmm)(CO)₃ → C₇H₅O₃Ru* + H*, by C–H scission, on the face's metal atoms wasn't searched here."], "rates": {"celsius": [150, 250, 350], "gas_pressure_Pa": 10, "log10_collisions_with_a_site_per_second": [4.2, 4.2, 4.1], "the_whole_molecule": {"vibrations": "estimated", "entropy_of_adsorption_J_per_mol_K_at_250_C_and_1_bar": -229, "desorption": {"log10_prefactor_per_second_at_250_C": 19.9, "arrhenius_activation_energy_eV_at_250_C": {"r²SCAN+rVV10": 0.8}, "log10_rate_constant_per_second": {"r²SCAN+rVV10": [10.4, 12.2, "at once"], "rev-vdW-DF2": ["at once", "at once", "at once"], "optB88-vdW": ["at once", "at once", "at once"]}}, "log10_share_of_sites_taken_if_it_did_not_react": {"r²SCAN+rVV10": [-6.2, -8.1, -9.3], "rev-vdW-DF2": [-11.4, -12.3, -12.9], "optB88-vdW": [-11.6, -12.4, -13.0], "spread": [5.4, 4.3, 3.7]}}}, "notes_on_the_results": {"doubts": ["No reaction with lasting products was found, which doesn't show that there is none."]}}, "on_the_layer_with_one_molecule_missing": {"the_layer_alone": {"room_above_the_roomiest_site_Å": 5.9, "work_function_eV": 4.18, "dipole_e_Å": 0.87}, "binding": {"value": {"quantity": "adsorption energy of the whole precursor, which is negative where it binds", "eV": {"r²SCAN+rVV10": -0.79, "optB88-vdW": -0.87, "rev-vdW-DF2": -0.66}, "agreement": "The slab's 3 methods with dispersion agree on the sign, and span 0.21 eV, or 27% of r²SCAN+rVV10's value."}, "held_by": "no bond or hydrogen bond, going by distances", "shortest_distances_Å": {"its H to the face's W": 2.96}, "height_of_its_Ru_above_the_undisturbed_layer's_highest_heavy_atom_Å": 1.4, "bader_charge_of_the_bound_molecule_e": -0.01}, "reactions": [{"sort": "scission of its Ru–CO bond", "equation": "Ru(tmm)(CO)₃ → Ru(tmm)(CO)₂* + CO*"}], "not_searched": ["No attack on the inhibitor was searched, since none of the usual sorts suits it and this precursor.", "The clean face's reaction Ru(tmm)(CO)₃ → Ru(CO)₃* + tmm* wasn't searched here.", "The clean face's reaction Ru(tmm)(CO)₃ → C₇H₅O₃Ru* + H*, by C–H scission, on the face's metal atoms wasn't searched here."], "rates": {"celsius": [150, 250, 350], "gas_pressure_Pa": 10, "log10_collisions_with_a_site_per_second": [4.2, 4.2, 4.1], "the_whole_molecule": {"vibrations": "estimated", "entropy_of_adsorption_J_per_mol_K_at_250_C_and_1_bar": -184, "desorption": {"log10_prefactor_per_second_at_250_C": 17.6, "arrhenius_activation_energy_eV_at_250_C": {"r²SCAN+rVV10": 0.68, "rev-vdW-DF2": 0.55, "optB88-vdW": 0.76}, "log10_rate_constant_per_second": {"r²SCAN+rVV10": [9.4, 11.0, 12.0], "rev-vdW-DF2": [11.0, 12.3, "at once"], "optB88-vdW": [8.5, 10.3, 11.4], "spread": [2.5, 2.0, null]}}, "log10_share_of_sites_taken_if_it_did_not_react": {"r²SCAN+rVV10": [-5.2, -6.8, -7.9], "rev-vdW-DF2": [-6.8, -8.1, -9.0], "optB88-vdW": [-4.3, -6.1, -7.3], "spread": [2.5, 2.0, 1.7]}}, "reactions": [{"equation": "Ru(tmm)(CO)₃ → Ru(tmm)(CO)₂* + CO*"}]}}, "run_times": ["annealing of the layer with the learned potential PET-MAD and D3(BJ), 2 runs (130 to 152 atoms): 310 to 392 s each on 16 vCPUs (Intel Xeon).", "search for the precursor's poses on the layer with the learned potential PET-MAD and D3(BJ), 2 runs (147 to 169 atoms): 748 to 1,120 s each on 16 vCPUs (AMD EPYC).", "search for the precursor's reaction in the layer with the learned potential PET-MAD and D3(BJ), 2 runs (147 to 169 atoms): 3,134 to 4,231 s each on 16 vCPUs (AMD EPYC).", "r²SCAN+rVV10 relaxation of a molecule in the DFT code, with the learned potential PET-MAD choosing the steps (17 atoms): 42 s on 8 vCPUs (AMD EPYC).", "r²SCAN+rVV10 single point of a molecule in the DFT code, with a search for lower electronic states (17 atoms): 45 s on 8 vCPUs (AMD EPYC).", "r²SCAN+rVV10 relaxation, with the learned potential PET-MAD choosing the steps, 9 runs (130 to 169 atoms): 61 to 1,377 s each on 16 vCPUs (AMD EPYC, Intel Xeon).", "anneals by molecular dynamics, and relaxations with a learned potential, and not DFT, 4 runs (147 to 169 atoms): 62 to 152 s each on one shared H100.", "r²SCAN+rVV10 single point, with a search for lower electronic states, 8 runs (147 to 169 atoms): 1,072 to 2,924 s each on 16 vCPUs (AMD EPYC, Intel Xeon).", "r²SCAN+rVV10 held relaxation, with the learned potential PET-MAD choosing the steps, 2 runs (147 to 169 atoms): 703 to 1,172 s each on 16 vCPUs (Intel Xeon).", "rev-vdW-DF2 single point, with a search for lower electronic states, 9 runs (130 to 169 atoms): 622 to 2,520 s each on 16 vCPUs (AMD EPYC, Intel Xeon).", "optB88-vdW single point, with a search for lower electronic states, 9 runs (130 to 169 atoms): 583 to 2,297 s each on 16 vCPUs (AMD EPYC, Intel Xeon).", "rev-vdW-DF2 single point of a molecule in the DFT code, with a search for lower electronic states (17 atoms): 36 s on 8 vCPUs (AMD EPYC).", "optB88-vdW single point of a molecule in the DFT code, with a search for lower electronic states (17 atoms): 38 s on 8 vCPUs (AMD EPYC).", "a run of the DFT code that needed more memory (130 atoms): 1,597 s on 16 vCPUs (Intel Xeon).", "r²SCAN+rVV10 single point, with a search for lower electronic states (130 atoms): 516 s on 32 vCPUs (AMD EPYC).", "r²SCAN+rVV10 search for a saddle in the DFT code, with the learned potential PET-MAD choosing the steps (147 atoms): 1,532 s on 16 vCPUs (AMD EPYC)."]}